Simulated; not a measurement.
{"formula": "InGa2SnS6", "space_group": "C2/c", "property": "Mössbauer parameters", "of": {"nucleus": "119Sn"}, "method": {"name": "r²SCAN", "program": "dft", "known_error": "In our tests its isomer shifts missed 27 measured ones by 0.12 mm/s on average, and its splittings were typically a quarter off, and too large for tin(II)."}, "notes": ["The parameters are for atoms at rest. Velocities are for the γ ray of 23.87 keV. The splitting has the sign of eQVzz, for the excited level's tabulated quadrupole moment Q of −132 mb (Stone, IAEA, INDC(NDS)-0833, 2021).", "The isomer shift is against CaSnO₃ or SnO₂, from the density at the nucleus by a straight line that is fitted to the measured shifts of 27 sites. How well it ranks similar crystals hasn't been tested.", "Spin–orbit coupling is left out, which can move the gradients at and beside In and Sn. In our tests it moved some heavy elements' by next to nothing, and Bi's in Bi₂Se₃ by over half."], "values": {"sites": {"Sn": {"isomer_shift_mm_per_s": 2.64, "quadrupole_splitting_mm_per_s": 0.23, "Vzz_1e21_V_per_m2": -2.66, "asymmetry": 0.44, "Vzz_axis": "towards a neighbouring S"}}}, "structure": {"cell": {"a": 12.229, "b": 11.54, "c": 6.473, "beta": 101.7}, "sites": [["In", "4e", 0, 0.2222, 0.25], ["Ga", "8f", 0.187, 0.0884, 0.7975], ["Sn", "4e", 0, 0.6, 0.25], ["S", "8f", 0.1199, 0.406, 0.1413], ["S", "8f", 0.13, 0.2512, 0.6126], ["S", "8f", 0.1344, 0.0774, 0.1156]], "relaxed_in": "r²SCAN", "starting_structure": "a calculated one from the Alexandria database"}, "ground_state": {"method": "r²SCAN", "program": "dft", "energy_above_hull_meV_per_atom": 86, "magnetic_order": "none"}, "notes_on_the_results": {"notes": ["By Löwdin's projections, Sn's valence shell holds 1.53 s and 1.78 p electrons, of which the p orbital along the axis of Vzz holds 0.60 electrons, and the two across it 0.59 each on average. These counts move charge from anions to cations, so they compare only between sites with like neighbours, and to about 0.03 electron. In our tests an imbalance of under 0.2 electron followed the gradient poorly. In a few test crystals an s electron was worth about +3.6 mm/s of shift, and a p electron −0.4."]}, "run_times": {"this_property": ["r²SCAN single point with electric field gradients, 2 runs (20 atoms): 23 s (224 k-points) and 46 s (500 k-points) on 16 vCPUs (AMD EPYC).", "r²SCAN single point (20 atoms, 224 k-points): 33 s on 16 vCPUs (AMD EPYC).", "Together these used 27 vCPU-minutes."]}}